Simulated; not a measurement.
{"material": "amorphous Si₇₀H₃₀ at 1.919 g/cm³", "nominal_atomic_percent": {"H": 30.0, "Si": 70.0}, "how_its_cells_were_made": "Learned potentials (NEPs) cooled 6 melts of about 127 atoms (starting temperature 2000 to 2400 K) at 4.4 to 18 K/ps, at the stated density. Of several coolings of each, the amorphous one of lowest energy was annealed by the learned potential PET-MAD. The amorphous ones were 5 from NEP89 and 1 from the NEP fitted to PBEsol. VASP, in r²SCAN+rVV10 without spin, then relaxed each glass's atoms at 0 K. Springs hindered gas molecules from forming while it was hot. The density is an input. So fast a quench leaves far more dangling bonds than a real film has, and the composition may really crystallise or unmix.", "cell": "Number 1 of 6. One cell's values scatter about the glass's.", "atoms_in_the_cell": {"H": 38, "Si": 89}, "structure": {"method": "A learned potential's quench, last relaxed in r²SCAN+rVV10 by our DFT code.", "cubic_cell_side_angstrom": 12.998, "positions_angstrom": {"H": [[1.93, 3.83, 5.56], [3.27, 8.1, 3.48], [0.37, 10.34, 11.79], [5.56, 12.71, 8.32], [2.1, 8.7, 9.78], [2.27, 3.81, 10.26], [3.17, 9.96, 1.98], [1.63, 2.69, 3.5], [11.26, 9.65, 6.76], [12.65, 6.21, 5.22], [3.31, 10.3, 4.45], [1.59, 11.36, 5.53], [4.54, 12.19, 3.31], [11.41, 11.89, 6.93], [3.47, 4.19, 4.14], [2.72, 8.67, 7.35], [2.73, 5.35, 7.18], [2.58, 5.74, 3.2], [10.56, 1.69, 3.75], [2.37, 12.52, 7.59], [0.69, 8.56, 3.98], [3.99, 1.51, 3.65], [2.51, 6.07, 11.68], [12.42, 9.93, 9.83], [12.0, 11.65, 10.97], [12.96, 0.62, 6.97], [12.26, 7.83, 7.1], [3.01, 3.46, 8.21], [4.84, 6.2, 3.7], [3.8, 2.16, 6.4], [7.54, 11.35, 8.47], [4.82, 0.11, 5.5], [7.48, 6.36, 4.26], [10.05, 9.9, 9.37], [10.67, 6.73, 3.88], [5.67, 2.3, 4.96], [0.77, 7.53, 11.67], [11.98, 11.05, 0.18]], "Si": [[4.67, 6.69, 0.88], [5.78, 5.28, 8.26], [7.53, 1.75, 6.84], [4.99, 9.89, 9.63], [9.76, 9.16, 0.63], [1.78, 10.54, 12.22], [12.03, 4.89, 4.89], [6.08, 2.87, 8.39], [0.29, 8.6, 2.53], [10.21, 4.33, 10.26], [10.23, 12.62, 6.37], [8.1, 7.76, 1.39], [3.69, 6.99, 11.7], [12.68, 6.74, 12.32], [8.3, 3.44, 5.36], [7.33, 7.11, 8.23], [10.75, 7.97, 11.82], [11.6, 7.27, 8.34], [12.97, 3.77, 8.14], [1.76, 10.14, 1.52], [0.74, 0.88, 1.08], [5.58, 3.99, 11.82], [3.83, 2.27, 7.89], [4.07, 5.84, 6.76], [11.56, 11.75, 2.93], [9.22, 6.23, 11.35], [9.99, 4.87, 6.21], [4.3, 2.86, 0.49], [5.18, 10.0, 12.67], [3.87, 0.15, 4.23], [7.55, 12.32, 1.82], [0.29, 5.89, 9.08], [11.74, 1.11, 12.86], [0.37, 6.52, 1.53], [10.13, 8.11, 4.09], [0.23, 1.15, 5.59], [5.62, 12.08, 0.52], [11.22, 9.06, 9.79], [3.97, 8.97, 4.46], [8.06, 11.79, 11.11], [6.05, 0.18, 11.23], [12.41, 4.8, 11.0], [4.13, 0.64, 12.9], [6.21, 3.05, 1.98], [0.85, 12.05, 2.54], [9.77, 2.33, 0.27], [4.57, 5.06, 4.63], [2.62, 5.85, 1.71], [1.68, 12.57, 4.68], [3.1, 9.11, 10.84], [7.27, 11.38, 3.95], [10.08, 8.96, 6.18], [6.14, 9.29, 3.64], [8.96, 11.32, 0.23], [11.06, 12.11, 0.7], [8.64, 5.69, 0.58], [0.92, 3.19, 10.23], [6.58, 12.72, 5.79], [9.17, 2.74, 3.35], [7.3, 7.34, 10.58], [9.56, 1.28, 7.89], [4.76, 12.23, 9.49], [2.02, 12.93, 12.25], [1.09, 0.87, 10.32], [10.12, 4.18, 1.69], [5.83, 8.92, 7.65], [5.35, 5.92, 10.5], [9.04, 2.46, 11.07], [9.63, 0.41, 10.05], [5.93, 8.64, 1.37], [12.29, 4.62, 2.52], [11.27, 0.45, 4.48], [0.55, 3.43, 5.93], [7.0, 10.88, 7.16], [8.07, 1.57, 1.72], [7.87, 7.7, 3.71], [1.0, 2.94, 2.16], [6.74, 2.38, 10.64], [3.91, 8.16, 6.61], [2.8, 0.33, 8.77], [11.12, 9.47, 2.54], [9.49, 6.97, 7.29], [6.84, 9.68, 11.03], [11.88, 0.11, 10.73], [8.81, 10.89, 5.69], [6.23, 3.52, 4.28], [10.63, 3.49, 8.06], [6.45, 4.97, 0.72], [2.27, 3.91, 0.5]]}}, "density": {"method": "It's an input.", "g_per_cm3": 1.92}, "pressure": {"method": "The static pressure at that density, in r²SCAN+rVV10 by our DFT code.", "known_error": "It was within 1.5 GPa of VASP's in 19 films. It depends on the quench, and isn't a prediction of a deposited film's stress.", "gpa": 0.7}, "thermal_conductivity": {"method": "Calculated by the harmonic theory of Allen and Feldman, in r²SCAN+rVV10 without spin, by our plane-wave PAW DFT code. That relaxed the cell's atoms again at its volume, to 0.003 eV/Å, and found its force constants by perturbation theory, at 500 eV and the k-point (¼, ¼, ¼). They were interpolated to 4×4×4 wavevectors. The long-ranged forces of the Born charges are left out in this cell, where the filled and empty levels at that k-point, which may be a defect's, lie within 0.5 eV, and the levels there are smeared by 0.05 eV. A mode's diffusivity sums its couplings to the others by the heat flux, and we gave that sum's delta function a Gaussian's standard deviation of 1.1 meV, which is four spacings of the lower half of the modes. The modes have Bose–Einstein statistics, and the structure is frozen at every temperature. Anharmonicity, the long free paths of sound waves, any electrons' heat and a film's interfaces are left out.", "known_error": "It failed its check, and can read far too low. For 17 films of silicon nitride, silicon and carbon at room temperature, it gave a median 0.7 of the measured value, and 0.4 to 1.0 for eight in ten. It told them apart no better than one constant does. Hydrogenated silicon came out at a third of the measured value, and a bulk diamond-like carbon at under a tenth. Three carbon films read 0.8 to 1.5 at room temperature, and 0.4 to 0.9 at 100 K.", "cautions": ["Some of these results are doubtful; see the notes after them."], "at_300_k_w_per_m_k": 0.51, "along_x_y_and_z_at_300_k_w_per_m_k": [0.442, 0.6, 0.488], "by_temperature_w_per_m_k": {"100 K": 0.318, "150 K": 0.404, "200 K": 0.456, "250 K": 0.489, "300 K": 0.51, "400 K": 0.534, "500 K": 0.547, "600 K": 0.555}, "notes_on_the_results": {"cautions": ["In this cell, halving or doubling the Gaussian changes the value at 100 K by 10%."]}}, "run_times": ["r²SCAN+rVV10 relaxation, perturbation theory and Allen–Feldman sums in our DFT code (127 atoms): 1,750 s on 16 vCPUs (AMD EPYC)."]}